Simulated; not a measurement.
{"formula": "KScS2", "space_group": "R-3m", "property": "phonon spectrum", "method": {"name": "harmonic phonons by finite displacements in r²SCAN", "program": "The DFT code for the forces and phonopy 4.13 for the interpolation, with our own scripts for the force constants and sums", "known_error": "In our tests of r²SCAN on insulators without moments, the highest optical frequency at Γ, without any longitudinal shift, was typically 1.3% from the measured one (91 crystals) and the entropy at 298 K 1.2% (62), with nine in ten within about 6 and 4%, but one soft polar mode was 30% too low."}, "notes": ["The force constants are from frozen waves at 8 distinct wavevectors, on a superlattice that is at least 15 Å across.", "The LO–TO splitting is from Born charges and ε∞ found by perturbation theory with r²SCAN.", "The optical frequencies at Γ are without the shift of the longitudinal modes.", "The sums over the modes are given whether or not the crystal survives to each temperature, and leave out anharmonicity and thermal expansion.", "An instability between the calculated wavevectors could be missed, as could a weak one to a uniform strain.", "The Debye temperature is that of a Debye spectrum with the same mean frequency, and can lie far from the usual one, which rests on the sound waves.", "The dispersion's lines are in the reciprocal axes of the conventional cell, and run from Γ up to the wave that doubles the primitive cell. A point with * is interpolated, which is least sure for the lowest branches, and can make a real mode imaginary. At ζ = 0 the longitudinal modes have their shift for that direction.", "Wavevectors q are in the reciprocal axes of the conventional cell.", "The remaining notes are on the crystal's structure and ground state.", "The gap in r²SCAN is typically 20 to 30% too narrow, by our tests."], "values": {"has_imaginary_modes": false, "highest_frequency_cm-1": 375, "optical_frequencies_at_gamma_cm-1": [119, 119, 182, 215, 215, 216, 216, 296, 336], "highest_longitudinal_frequency_at_gamma_cm-1": 375, "frequencies_at_zone_boundary_cm-1": {"q = (0, 0, 3/2)": [63, 63, 96, 96, 111, 166, 215, 215, 219, 219, 310, 374], "q = (0, 1/2, 1)": [102, 114, 142, 144, 160, 209, 215, 223, 226, 259, 292, 310], "q = (1/2, 0, 1/2)": [105, 137, 140, 148, 149, 205, 214, 219, 232, 257, 293, 309]}, "dispersion_cm-1": {"(ζ, 0, 0)": {"ζ = 0": [0, 0, 0, 119, 119, 182, 215, 215, 216, 296, 336, 363], "ζ = 3/8*": [102, 124, 132, 140, 153, 197, 217, 219, 242, 256, 280, 330], "ζ = 3/4": [78, 79, 122, 126, 155, 181, 215, 220, 240, 276, 298, 326], "ζ = 9/8*": [67, 76, 101, 103, 118, 166, 214, 219, 225, 271, 309, 355], "ζ = 3/2": [102, 114, 142, 144, 160, 209, 215, 223, 226, 259, 292, 310]}, "(ζ, ζ, 0)": {"ζ = 0": [0, 0, 0, 119, 119, 182, 215, 215, 216, 296, 336, 363], "ζ = 1/6*": [83, 112, 130, 130, 163, 168, 218, 222, 244, 279, 281, 333], "ζ = 1/4": [109, 133, 135, 147, 177, 206, 216, 233, 239, 269, 272, 300], "ζ = 1/3*": [128, 130, 134, 152, 207, 207, 226, 227, 231, 272, 272, 282], "ζ = 1/2": [102, 114, 142, 144, 160, 209, 215, 223, 226, 259, 292, 310]}, "(0, 0, ζ)": {"ζ = 0": [0, 0, 0, 119, 119, 215, 215, 216, 216, 219, 296, 375], "ζ = 3/8*": [20, 20, 34, 116, 116, 212, 215, 215, 217, 217, 298, 375], "ζ = 3/4*": [39, 39, 67, 110, 110, 197, 215, 215, 218, 218, 304, 374], "ζ = 9/8*": [56, 56, 96, 102, 102, 177, 215, 215, 219, 219, 309, 374], "ζ = 3/2": [63, 63, 96, 96, 111, 166, 215, 215, 219, 219, 310, 374]}}, "density_of_states": {"bin_width_cm-1": 20, "percent_of_modes": [0, 0, 1, 2, 4, 9, 13, 8, 5, 3, 14, 11, 7, 8, 6, 4, 3, 1, 0]}, "mean_frequency_cm-1": 198, "mean_frequency_by_element_cm-1": {"K": 133, "Sc": 203, "S": 227}, "debye_temperature_of_the_mean_frequency_K": 379, "widest_gap_cm-1": 0, "zero_point_energy_meV_per_atom": 36.7, "vibrational_free_energy_meV_per_atom": {"50 K": 36, "100 K": 34, "200 K": 19, "298 K": -6, "600 K": -126, "1000 K": -344}, "vibrational_entropy_J_per_K_mol_atoms": {"50 K": 1.8, "100 K": 8.1, "200 K": 20.3, "298 K": 29.1, "600 K": 45.7, "1000 K": 58.3}, "isochoric_heat_capacity_J_per_K_mol_atoms": {"50 K": 4.8, "100 K": 13.6, "200 K": 20.9, "298 K": 23.0, "600 K": 24.4, "1000 K": 24.8}, "isochoric_specific_heat_at_298_K_J_per_g_K": 0.62, "mean_on_site_force_constant_N_per_m": {"K": 44, "Sc": 125, "S": 105}, "rms_displacement_along_one_axis_at_298_K_Å": {"K": 0.116, "Sc": 0.087, "S": 0.087}, "rms_displacement_along_one_axis_at_0_K_Å": {"K": 0.059, "Sc": 0.047, "S": 0.051}, "rms_displacement_by_axis_at_298_K_Å": {"K": {"c": 0.107, "perpendicular to c": 0.121}, "Sc": {"c": 0.091, "perpendicular to c": 0.085}, "S": {"c": 0.088, "perpendicular to c": 0.087}}}, "structure": {"cell": {"a": 3.827, "c": 21.758}, "sites": [["K", "3a", 0, 0, 0], ["Sc", "3b", 0, 0, 0.5], ["S", "6c", 0, 0, 0.231]], "relaxed_in": "r²SCAN", "starting_structure": "a measured one from the Crystallography Open Database"}, "ground_state": {"method": "r²SCAN", "program": "dft", "energy_above_hull_meV_per_atom": 0, "magnetic_order": "none"}, "notes_on_the_results": {"notes": ["The zone's boundary is listed only where a wave doubles the cell. The softest mode there has 51% of its kinetic energy on S and 49% on Sc, and moves the atoms mostly perpendicular to c. Sc moves furthest.", "The spectrum has no gap wider than 6 cm⁻¹."]}, "run_times": {"this_property": ["r²SCAN single point, 19 runs: from 8 s (4 atoms, 256 k-points) to 29 s (8 atoms, 128 k-points) on 4 vCPUs (AMD EPYC), summing to 6.7 min.", "r²SCAN single point, 15 runs (16 atoms, 64 k-points): 11 to 17 s each on 16 vCPUs (AMD EPYC), summing to 3.5 min.", "r²SCAN DFPT permittivity and Born charges with their ground state (4 atoms, 196 k-points, further k-points of its own for the field's response): 28 s on 4 vCPUs (Intel Xeon).", "phonopy, phonon spectrum and thermal properties from given force constants (4 atoms): 2 s on 4 vCPUs (Intel Xeon).", "phonopy, phonon density of states from given force constants (4 atoms): 2 s on 4 vCPUs (Intel Xeon).", "phonopy, phonon dispersion from given force constants (4 atoms): 2 s on 4 vCPUs (Intel Xeon).", "Together these used 85 vCPU-minutes."]}}